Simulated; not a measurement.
{"formula": "Na3Ga(HPO4)(PO4)(OH)", "space_group": "C2/m", "property": "band gap under pressure", "method": {"name": "r²SCAN, from cells of slightly less and more volume with the shape and atoms relaxed, at 0 K", "program": "dft", "known_error": "In our tests of r²SCAN on nine mostly stiff crystals without moments, the gap's dE/d ln V was on average 1.0 eV from the measured one and its dE/dP 7 meV per GPa, though a soft crystal's error per GPa can be many times that."}, "notes": ["The remaining notes are on the crystal's structure and ground state.", "The gap in r²SCAN is typically 20 to 30% too narrow, by our tests."], "values": {"gap_slope_with_pressure_meV_per_GPa": 82.0, "gap_slope_with_log_volume_eV": -5.21, "least_direct_gap_slope_with_log_volume_eV": -5.28, "hydrostatic_bulk_modulus_GPa": 63.5}, "structure": {"cell": {"a": 15.384, "b": 7.151, "c": 7.031, "beta": 96.48}, "sites": [["Na", "4e", 0.25, 0.25, 0], ["Na", "4h", 0, 0.2358, 0.5], ["Na", "4i", 0.3873, 0, 0.789], ["Ga", "4f", 0.25, 0.25, 0.5], ["H", "4i", 0.0588, 0, 0.893], ["H", "4i", 0.189, 0, 0.6827], ["P", "4i", 0.1188, 0, 0.2015], ["P", "4i", 0.3799, 0, 0.2743], ["O", "4i", 0.0269, 0, 0.2605], ["O", "4i", 0.117, 0, 0.974], ["O", "4i", 0.2411, 0, 0.6179], ["O", "4i", 0.3332, 0, 0.072], ["O", "4i", 0.4786, 0, 0.2829], ["O", "8j", 0.147, 0.3227, 0.6148], ["O", "8j", 0.17, 0.178, 0.2648]], "relaxed_in": "r²SCAN", "starting_structure": "a calculated one from the Materials Project"}, "ground_state": {"method": "r²SCAN", "program": "dft", "energy_above_hull_meV_per_atom": 0, "band_gap_eV": 4.92, "magnetic_order": "none"}, "notes_on_the_results": {"notes": ["With 2% less and more volume (steps of 0.02 in ln V), and the shape and atoms relaxed, the pressure changes by +1.34 and −1.20 GPa, which is a bulk modulus of 63.5 GPa. Each 1% of volume changes a by 0.26%, b by 0.26% and c by 0.49%, and the angles too.", "The r²SCAN gap changes by +105 meV when squeezed and by −103 meV when stretched, so dE/d ln V is −5.21 eV and dE/dP is 82.0 meV per GPa.", "The least direct gap changes by +107 meV when squeezed and by −104 meV when stretched, so its dE/d ln V is −5.28 eV and its dE/dP is 83.1 meV per GPa."]}, "run_times": {"this_property": ["r²SCAN relaxation in a fixed cell, 7 runs (34 atoms, 120 k-points): from 19 s (2 steps) to 44 s (6 steps) on 16 vCPUs (AMD EPYC), summing to 3.8 min.", "r²SCAN single point with band energies, 3 runs (34 atoms, bands at 36 k-points): from 10 s (30 k-points) to 11 s (36 k-points) on 16 vCPUs (AMD EPYC), summing to 32 s.", "Together these used 69 vCPU-minutes."]}}